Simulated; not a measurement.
{"formula": "C6H8O3", "space_group": "P2_1/c", "property": "electric field gradients and quadrupole couplings", "method": {"name": "r²SCAN+rVV10", "program": "dft", "known_error": "In our tests on 74 crystals, 83 quadrupole couplings of various elements lay typically 10% from the measured ones, and within 25% four times in five, though small ones can be far off."}, "notes": ["The gradients are for atoms at rest. Vzz is the tensor's principal value of largest size. A coupling is the size of eQVzz/h, for the isotope's tabulated quadrupole moment Q (Stone, IAEA, INDC(NDS)-0833, 2021). A site's number counts its element's sites in the structure's order.", "Our tests had no ²H. Where water or a CH₃, NH₃ or NH₄ group turns, a measured coupling is an average, and can be far smaller.", "The remaining notes are on the crystal's structure and ground state.", "In a crystal of molecules, the gap in r²SCAN+rVV10 was typically 35 to 45% narrower than by G₀W₀ in our tests."], "caution": "Some of these results are doubtful; see the notes after them.", "structure": {"cell": {"a": 7.799, "b": 7.755, "c": 9.845, "beta": 111.57}, "sites": [["C", "4e", 0.0541, 0.1994, 0.1034], ["C", "4e", 0.1149, 0.7319, 0.3617], ["C", "4e", 0.1997, 0.5705, 0.3214], ["C", "4e", 0.2734, 0.6844, 0.9869], ["C", "4e", 0.3996, 0.6162, 0.362], ["C", "4e", 0.4418, 0.7175, 0.9464], ["H", "4e", 0.0724, 0.6828, 0.7664], ["H", "4e", 0.1374, 0.5341, 0.2065], ["H", "4e", 0.1932, 0.0418, 0.8875], ["H", "4e", 0.2481, 0.5483, 0.9996], ["H", "4e", 0.2897, 0.0895, 0.1769], ["H", "4e", 0.2899, 0.7508, 0.0888], ["H", "4e", 0.425, 0.2221, 0.4633], ["H", "4e", 0.4545, 0.6196, 0.8699], ["O", "4e", 0.0774, 0.2549, 0.9957], ["O", "4e", 0.1796, 0.1045, 0.2045], ["O", "4e", 0.4908, 0.0289, 0.171]], "relaxed_in": "r²SCAN+rVV10", "starting_structure": "a measured one from the Crystallography Open Database"}, "values": {"sites": {"C1": {"Vzz_1e21_V_per_m2": 3.92, "asymmetry": 0.91}, "C2": {"Vzz_1e21_V_per_m2": -0.97, "asymmetry": 0.53}, "C3": {"Vzz_1e21_V_per_m2": 0.73, "asymmetry": 0.78}, "C4": {"Vzz_1e21_V_per_m2": 0.96, "asymmetry": 0.99}, "C5": {"Vzz_1e21_V_per_m2": 6.08, "asymmetry": 0.21}, "C6": {"Vzz_1e21_V_per_m2": 0.63, "asymmetry": 0.7}, "H1": {"Vzz_1e21_V_per_m2": 2.63, "asymmetry": 0.04, "isotope": "2H", "quadrupole_coupling_size_MHz": 0.182, "highest_NQR_line_MHz": 0.138}, "H2": {"Vzz_1e21_V_per_m2": 2.74, "asymmetry": 0.01, "isotope": "2H", "quadrupole_coupling_size_MHz": 0.189, "highest_NQR_line_MHz": 0.143}, "H3": {"Vzz_1e21_V_per_m2": 2.56, "asymmetry": 0.03, "isotope": "2H", "quadrupole_coupling_size_MHz": 0.177, "highest_NQR_line_MHz": 0.134}, "H4": {"Vzz_1e21_V_per_m2": 2.74, "asymmetry": 0.01, "isotope": "2H", "quadrupole_coupling_size_MHz": 0.19, "highest_NQR_line_MHz": 0.143}, "H5": {"Vzz_1e21_V_per_m2": 2.75, "asymmetry": 0.12, "isotope": "2H", "quadrupole_coupling_size_MHz": 0.19, "highest_NQR_line_MHz": 0.148}, "H6": {"Vzz_1e21_V_per_m2": 2.77, "asymmetry": 0.02, "isotope": "2H", "quadrupole_coupling_size_MHz": 0.192, "highest_NQR_line_MHz": 0.145}, "H7": {"Vzz_1e21_V_per_m2": 2.73, "asymmetry": 0.03, "isotope": "2H", "quadrupole_coupling_size_MHz": 0.189, "highest_NQR_line_MHz": 0.143}, "H8": {"Vzz_1e21_V_per_m2": 2.64, "asymmetry": 0.01, "isotope": "2H", "quadrupole_coupling_size_MHz": 0.183, "highest_NQR_line_MHz": 0.138}, "O1": {"Vzz_1e21_V_per_m2": -14.9, "asymmetry": 0.01, "Vzz_axis": "at 90° to its shortest bond (to C)", "isotope": "17O", "quadrupole_coupling_size_MHz": 9.22, "highest_NQR_line_MHz": 2.77}, "O2": {"Vzz_1e21_V_per_m2": 12.6, "asymmetry": 0.28, "Vzz_axis": "at 43° to the line to its nearest atom, an H", "isotope": "17O", "quadrupole_coupling_size_MHz": 7.82, "highest_NQR_line_MHz": 2.31}, "O3": {"Vzz_1e21_V_per_m2": -15.8, "asymmetry": 0.1, "Vzz_axis": "at 88° to its shortest bond (to C)", "isotope": "17O", "quadrupole_coupling_size_MHz": 9.8, "highest_NQR_line_MHz": 2.94}}}, "ground_state": {"method": "r²SCAN+rVV10", "program": "dft", "energy_above_hull_meV_per_atom": 150, "magnetic_order": "none"}, "notes_on_the_results": {"notes": ["By Löwdin's projections, O1's p orbital along the axis of Vzz holds 1.82 electrons, and the two across it 1.48 each on average; O2's p orbital along the axis of Vzz holds 1.36 electrons, and the two across it 1.74 each on average; O3's p orbital along the axis of Vzz holds 1.83 electrons, and the two across it 1.46 each on average. These counts move charge from anions to cations, so they compare only between sites with like neighbours, and to about 0.03 electron. In our tests such counts followed large changes of a gradient, but not always those of about 10%.", "Where the asymmetry is near 1, Vzz's sign and axis say little.", "The remaining notes are on the crystal's structure and ground state.", "Its volume ends 6% smaller than in the measured structure from which it began. The calculation leaves out thermal and zero-point expansion."]}, "run_times": {"this_property": ["r²SCAN+rVV10 single point with electric field gradients (68 atoms, 72 k-points): 28 s on 16 vCPUs (Intel Xeon).", "r²SCAN+rVV10 single point (68 atoms, 72 k-points): 44 s on 16 vCPUs (Intel Xeon).", "Together these used 19 vCPU-minutes."]}}